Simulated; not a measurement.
{"formula": "Y2MgCo2", "space_group": "Immm", "property": "magnetic ordering temperature, exchange couplings and magnons", "method": {"name": "r²SCAN linear response, with a classical Monte Carlo", "program": "The DFT code and UppASD 6.0.2"}, "notes": ["The spins are turned slightly, with all the electrons free to relax, and the energy is mapped on E = −Σ J e·e over pairs of unit vectors, so a positive J favours parallel spins.", "The Curie–Weiss temperature is much rougher than an ordering temperature, and can have the wrong sign where couplings compete.", "A coupling's neighbours are the number of such pairs that an atom of its first site has, on average.", "The remaining notes are on the crystal's structure and ground state.", "r²SCAN puts the magnetic metals Cr, Fe and Co too low in energy beside many of their compounds, so one that has been made can seem unstable, most of all where that element is among its competing phases.", "r²SCAN can give a metal moments that are too large, or that the real one lacks, and can choose the wrong order."], "caution": "Some of these results are doubtful; see the notes after them.", "values": {"neel_temperature_K": 226, "mean_field_temperature_K": 626, "curie_weiss_temperature_K": 93, "model_keeps_the_order": true, "magnon_bandwidth_meV": 525, "fastest_magnon_speed_km_per_s": 90, "slowest_magnon_speed_km_per_s": 36, "mean_spins_by_hirshfeld_partitioning_μB": {"Co": 1.11}, "chief_couplings": [{"pair": "Co–Co", "distance_Å": 2.22, "neighbours": 1, "spins": "parallel", "J_meV": 107.5}, {"pair": "Co–Co", "distance_Å": 3.47, "neighbours": 1, "spins": "opposed", "J_meV": 6.6}, {"pair": "Co–Co", "distance_Å": 4.24, "neighbours": 2, "spins": "opposed", "J_meV": -12.3}, {"pair": "Co–Co", "distance_Å": 4.74, "neighbours": 2, "spins": "opposed", "J_meV": -9.1}, {"pair": "Co–Co", "distance_Å": 4.74, "neighbours": 2, "spins": "parallel", "J_meV": -6.0}, {"pair": "Co–Co", "distance_Å": 4.79, "neighbours": 1, "spins": "opposed", "J_meV": -7.5}, {"pair": "Co–Co", "distance_Å": 4.79, "neighbours": 1, "spins": "opposed", "J_meV": -5.0}, {"pair": "Co–Co", "distance_Å": 5.49, "neighbours": 2, "spins": "parallel", "J_meV": 3.9}, {"pair": "Co–Co", "distance_Å": 5.49, "neighbours": 8, "spins": "half opposed", "J_meV": -1.4}, {"pair": "Co–Co", "distance_Å": 7.91, "neighbours": 1, "spins": "opposed", "J_meV": -6.5}]}, "structure": {"cell": {"a": 4.242, "b": 5.686, "c": 8.379}, "sites": [["Y", "4i", 0, 0, 0.2942], ["Mg", "2b", 0, 0.5, 0.5], ["Co", "4g", 0, 0.3048, 0]], "relaxed_in": "r²SCAN", "starting_structure": "a calculated one from the Open Quantum Materials Database"}, "ground_state": {"method": "r²SCAN", "program": "dft", "energy_above_hull_meV_per_atom": 66, "magnetic_order": "antiferromagnetic"}, "notes_on_the_results": {"notes": ["In this calculation it is a metal. The spins of Co are given the atoms' own moments, by Hirshfeld's partitioning, since the DFT code's figure for the moment that turns with each is much smaller, or of the other sign. The magnons depend on that choice, and are rough.", "All of one atom's couplings add up to: Co +169 meV. In such a sum each counts as positive where it favours this order. The model fades them out between 12 and 24 Å, and each sum is of the faded ones, though the chief couplings are given whole. Pairs that the crystal's symmetry relates have different couplings in this order, which no Heisenberg model on a rigid lattice would give. One cause may be that the order strains the cell, so that the pairs' lengths differ from those listed by up to 0.04 Å. The couplings are therefore averaged for all but the magnons, and then add up to: Co +162 meV. In the model, parallel spins lie 69 meV per spin above this order, with the structure held.", "In the model this order is stable against every small turn, so no spiral, canting or other order lies lower.", "Moments this small change their size as they turn, which the model leaves out, so the temperatures may be wrong by a factor of two or more.", "The magnons are from linear spin-wave theory without anisotropy. The higher magnons would be broadened by the electrons' spin flips. The model holds these small moments at a fixed size, so its magnons may be far off.", "The response is on a k-mesh of 486 points, with a smearing of 0.1 eV.", "A metal's distant couplings converge slowly. In our test on 142 metals of up to 16 atoms, by the force theorem, a k-mesh 1.5 times as fine, with the couplings faded out by 36 Å, changed the mean-field temperature by a median 1%. It changed those stiffnesses and magnon speeds that we would give as values by a median 3%, and one in ten by over 14%, and it reversed the order's stability against small turns in 9 of the metals.", "The remaining notes are on the crystal's structure and ground state.", "Another structure of this formula, one built by analogy with a form of Y₂Co₂Cd, in space group Cmmm, lies 62 meV per atom below the crystal.", "In its magnetic order, a distortion strains the crystal by up to 0.8%, which is averaged out in the structure that is given."]}, "run_times": {"this_property": ["r²SCAN single point (10 atoms, 100 k-points, spin-polarised, light settings): 28 s on 4 vCPUs (Intel Xeon).", "r²SCAN single point with exchange couplings (10 atoms, 486 k-points, spin-polarised): 11 min on 16 vCPUs (Intel Xeon).", "UppASD, classical Heisenberg Monte Carlo temperature scan with the model's ground state and spin waves (4 spins and 2,310 couplings per cell, supercells of some thousands of spins): 4.2 min on 4 vCPUs (AMD EPYC).", "Together these used 3.2 vCPU-hours."]}}